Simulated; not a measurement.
{"material": "amorphous Si₉₁Mg₉ oxynitride with 82% N", "nominal_atomic_percent": {"Mg": 3.82, "N": 47.17, "O": 10.36, "Si": 38.65}, "how_its_cells_were_made": "The learned potential PET-MAD-S 1.6 cooled 6 melts of about 100 atoms (starting temperature 3600 to 4200 K) at 80 to 93 K/ps, with its pressure corrected to DFT's, to 45% of their starting temperature, and then to 300 K in a few ps. VASP, in r²SCAN+rVV10 without spin, then relaxed each glass's atoms and volume at 0 K. Springs kept the hot anions from pairing. So fast a quench leaves more disorder than a real glass has, and the composition may really crystallise or unmix.", "cell": "Number 1 of 6. One cell's values scatter about the glass's.", "atoms_in_the_cell": {"Mg": 4, "N": 48, "O": 10, "Si": 39}, "structure": {"method": "A learned potential's quench, last relaxed in r²SCAN+rVV10 by our DFT code.", "cubic_cell_side_angstrom": 10.418, "positions_angstrom": {"Mg": [[6.55, 6.25, 1.49], [2.16, 8.24, 1.51], [5.26, 9.33, 8.4], [6.56, 7.63, 5.79]], "N": [[9.77, 9.29, 8.82], [8.78, 2.63, 9.38], [4.81, 0.53, 5.59], [6.26, 5.48, 4.57], [7.54, 6.71, 7.57], [0.04, 7.32, 1.14], [2.87, 3.89, 1.72], [4.43, 5.52, 6.56], [5.62, 4.29, 2.27], [7.13, 9.75, 7.84], [2.9, 6.77, 8.4], [0.15, 7.8, 4.05], [0.42, 6.84, 9.15], [3.7, 9.59, 2.32], [0.44, 4.35, 0.11], [0.89, 2.89, 8.07], [8.21, 6.57, 2.77], [7.79, 7.94, 10.15], [8.85, 9.2, 2.29], [8.91, 5.95, 5.43], [7.52, 1.35, 6.02], [4.69, 6.75, 2.53], [5.49, 8.66, 4.42], [7.76, 0.04, 0.02], [1.51, 5.29, 6.55], [1.12, 10.35, 2.54], [9.7, 0.29, 6.62], [6.38, 1.64, 3.28], [0.82, 3.35, 2.85], [5.29, 2.86, 5.82], [4.79, 0.12, 9.91], [3.45, 4.52, 4.27], [9.67, 4.7, 7.84], [3.07, 1.79, 3.82], [1.75, 1.85, 0.25], [10.11, 3.1, 5.49], [7.4, 2.75, 0.95], [2.61, 9.52, 4.79], [9.43, 1.31, 3.93], [9.8, 1.13, 1.26], [0.69, 8.09, 6.61], [6.18, 2.5, 8.74], [7.16, 4.14, 6.79], [5.3, 7.09, 9.03], [5.98, 8.89, 1.57], [8.27, 8.72, 5.5], [8.27, 3.82, 3.43], [4.51, 8.41, 6.82]], "O": [[4.73, 2.62, 0.42], [3.59, 2.02, 8.5], [2.33, 6.37, 0.58], [2.48, 2.12, 6.32], [2.67, 6.97, 5.0], [7.18, 5.15, 9.92], [4.44, 5.24, 10.41], [1.15, 9.45, 0.13], [3.72, 8.24, 0.22], [1.68, 0.15, 7.88]], "Si": [[2.53, 3.37, 3.3], [4.58, 9.56, 0.78], [1.39, 3.26, 1.11], [2.62, 0.12, 3.36], [6.14, 1.4, 4.85], [9.52, 7.62, 2.59], [7.27, 3.46, 9.81], [8.47, 1.56, 0.33], [5.01, 8.37, 2.91], [8.07, 10.03, 6.51], [3.78, 1.88, 5.42], [1.58, 8.17, 4.99], [8.36, 5.38, 7.0], [4.8, 1.73, 9.52], [0.04, 8.28, 10.02], [2.12, 1.76, 7.9], [7.99, 5.44, 4.01], [4.31, 9.3, 5.41], [7.57, 9.16, 1.11], [6.89, 3.03, 2.55], [5.73, 4.59, 5.93], [4.9, 5.37, 3.44], [9.49, 7.61, 5.42], [9.78, 0.21, 2.7], [3.72, 6.69, 9.98], [9.8, 3.03, 3.73], [0.96, 0.55, 0.86], [9.34, 1.56, 5.6], [6.97, 6.71, 9.12], [2.95, 5.47, 5.61], [10.14, 3.6, 9.11], [6.62, 2.56, 7.1], [0.78, 6.01, 0.2], [4.37, 6.93, 7.57], [1.35, 6.67, 7.72], [8.08, 9.4, 9.14], [0.34, 9.73, 7.5], [4.38, 4.03, 1.06], [0.42, 3.97, 6.79]]}}, "density": {"method": "The volume that VASP's r²SCAN+rVV10 gave after the learned potential's quench.", "known_error": "It was 4% from the measured density (root mean square) in 45 oxide glasses and dense films.", "g_per_cm3": 2.97}, "thermal_conductivity": {"method": "Calculated by the harmonic theory of Allen and Feldman, in r²SCAN+rVV10 without spin, by our plane-wave PAW DFT code. That relaxed the cell's atoms again at its volume, to 0.003 eV/Å, and found its force constants by perturbation theory, at 500 eV and Γ. They were interpolated to 4×4×4 wavevectors, with the long-ranged forces of the Born charges. A mode's diffusivity sums its couplings to the others by the heat flux, and we gave that sum's delta function a Gaussian's standard deviation of 1.7 meV, which is four spacings of the lower half of the modes. The modes have Bose–Einstein statistics, and the structure is frozen at every temperature. Anharmonicity, the long free paths of sound waves, any electrons' heat and a film's interfaces are left out.", "known_error": "It usually reads low, and it failed its check on films. For about 55 bulk oxide glasses at room temperature, it gave a median 0.8 of the measured value, and 0.65 to 1.1 for eight in ten. About a quarter of those were measured as diffusivities, which we multiplied by our own heat capacities. For 19 oxide and nitride films the median was 0.8 too, but that range was 0.5 to 1.6, and it predicted the changes between one laboratory's films no better than assuming none. In–Zn and In–Ga–Zn oxides read 0.45 to 0.75, and no oxide of Hf or Zr could be checked. Other temperatures are nearly unchecked, and the cold values can be much lower still, as Si₃N₄'s was at 100 K.", "cautions": ["Some of these results are doubtful; see the notes after them."], "at_300_k_w_per_m_k": 1.38, "along_x_y_and_z_at_300_k_w_per_m_k": [1.34, 1.4, 1.39], "by_temperature_w_per_m_k": {"100 K": 0.503, "150 K": 0.82, "200 K": 1.06, "250 K": 1.24, "300 K": 1.38, "400 K": 1.56, "500 K": 1.66, "600 K": 1.73}, "notes_on_the_results": {"cautions": ["In this cell, halving or doubling the Gaussian changes the value at 100 K by 13%."]}}, "dielectric_response": {"method": "Perturbation theory in r²SCAN+rVV10 by our DFT code, on a shifted 2×2×2 mesh, with the ions' part from the harmonic modes at Γ. One soft mode can dominate that part in a cell.", "known_error": "These weren't themselves checked against measurements. In 356 oxide cells both constants were a median 2% above those of a method in VASP, whose static constant erred by about 25% against measured oxides. That one was 1.6 to 1.8 times too high for five of nine films with much La or Zr, and only 0.4 to 0.6 of the four highest measured constants, those of Nb₂O₅, SrTa₂O₆, LaLuO₃ and a bismuth borate.", "electronic_dielectric_constant": 3.84, "static_dielectric_constant": 8.73, "mean_born_charges_e": {"Mg": 2.13, "N": -2.42, "O": -2.08, "Si": 3.29}}, "run_times": ["r²SCAN+rVV10 relaxation, perturbation theory with a field and Allen–Feldman sums in our DFT code (101 atoms): 314 s on 16 vCPUs (AMD EPYC)."]}